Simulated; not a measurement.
{"formula": "La4Cu2ZnMoO12", "space_group": "C2/m", "property": "magnetic ground state among collinear orders", "method": {"name": "r²SCAN+U (U = 3 eV on Cu and 2.7 eV on Mo)", "program": "dft", "known_error": "It can choose the wrong order, or give one to a crystal that really has none, and on three antiferromagnets of divalent Cu in our tests, r²SCAN with a U made the strongest coupling 1.3 to 1.9 times the measured one. Its competing phases and elements may have used any of our builds. Put on one zero, their energies agreed within 0.13 meV per atom in nine of ten, but about one magnetic run in fifty ended in another state."}, "notes": ["The moments are spins alone, and a site's is that within a sphere whose radius is about 0.4 of its atom's shortest bond.", "A label such as O9 counts that element's sites, in the structure's order.", "In our tests on ten oxides and oxychlorides of divalent Cu, the gap in r²SCAN with a U missed measured ones by 0.4 eV on average, and was from 1.0 too narrow to 0.4 too wide."], "caution": "Some of these results are doubtful; see the notes after them.", "values": {"magnetic_order": "antiferromagnetic", "kind_of_order_is_decided_in_this_method": true, "net_moment_μB_per_formula_unit": 0.0, "site_moments_μB": {"Cu": [0.62, -0.62], "O9": [0.05, -0.05], "O8": [0.06, -0.06]}, "list_of_orders": [{"order": "spins opposed in all of the Cu–Cu pairs at 3.39 Å, none at 4.55 Å, 3/4 at 5.86 Å and half at 6.93 Å", "energy_meV_per_magnetic_atom": -11.2}, {"order": "spins opposed in all of the Cu–Cu pairs at 3.39 Å, none at 4.55 Å, 1/4 at 5.86 Å and half at 6.93 Å", "energy_meV_per_magnetic_atom": -11.1}, {"order": "the ground state's order (spins opposed in all of the Cu–Cu pairs at 3.39 Å, all at 4.55 Å, half at 5.86 Å and all at 6.93 Å)", "energy_meV_per_magnetic_atom": -11.1}, {"order": "spins opposed in all of the Cu–Cu pairs at 3.39 Å, all at 4.55 Å, none at 5.86 Å and all at 6.93 Å", "energy_meV_per_magnetic_atom": -11.1}, {"order": "parallel spins", "energy_meV_per_magnetic_atom": 0}]}, "structure": {"cell": {"a": 13.799, "b": 7.948, "c": 12.949, "beta": 122.17}, "sites": [["La", "2a", 0, 0, 0], ["La", "2b", 0, 0.5, 0], ["La", "4e", 0.25, 0.25, 0], ["La", "4h", 0, 0.2405, 0.5], ["La", "4i", 0.2446, 0, 0.496], ["Cu", "8j", 0.1991, 0.2154, 0.2506], ["Zn", "4i", 0.0225, 0, 0.7527], ["Mo", "4i", 0.4625, 0, 0.2532], ["O", "4i", 0.036, 0, 0.4125], ["O", "4i", 0.1279, 0, 0.9171], ["O", "4i", 0.1303, 0, 0.2524], ["O", "4i", 0.3724, 0, 0.0777], ["O", "4i", 0.4085, 0, 0.7496], ["O", "4i", 0.4535, 0, 0.5743], ["O", "8j", 0.1018, 0.2991, 0.7489], ["O", "8j", 0.1267, 0.2517, 0.0849], ["O", "8j", 0.2071, 0.2458, 0.5837]], "relaxed_in": "r²SCAN+U (U = 3 eV on Cu and 2.7 eV on Mo)", "starting_structure": "a calculated one from the Materials Project"}, "ground_state": {"method": "r²SCAN+U", "program": "dft", "energy_above_hull_meV_per_atom": 18}, "notes_on_the_results": {"notes": ["By their coarse meshes of k-points, the list's energies can be several meV off.", "The crystal's relaxation began in space group P-1 with 40 atoms in the primitive cell, and ended within 0.03 Å of the higher symmetry of space group C2/m.", "Spins are opposed in all of the Cu–Cu pairs at 3.42 Å and in all at 4.52 Å. The spins form alternating (111) layers, 2.2 to 2.9 Å apart.", "No state is clearly lower than this one, of those found from 22 collinear starts. The list's distances and energies, per Cu, are from rougher runs with fewer k-points, on the structure relaxed from parallel spins. With the two compared states relaxed and with the full k-points, this state lies 12.9 meV per Cu below parallel spins. The list leaves out further states, from −11.1 up.", "The electrons with a U may settle in several states, and this is the lowest that a search found in this cell."]}}